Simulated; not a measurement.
{"property": "XPS core-level shifts at a defect", "host": "hexagonal La₂O₃", "formula": "La2O3", "space_group": "P-3m1", "defect": "F on a site of O next to Zr on a site of La", "symbol": "F_O–Zr_La(0)", "charge": 0, "series": ["Core-level shifts of F in hexagonal La₂O₃", "Core-level shifts of Zr in hexagonal La₂O₃", "Core-level shifts of the host's atoms around a guest on a site of O next to Zr on a site of La in hexagonal La₂O₃"], "method": "Every value is calculated by DFT, and not measured, in the plane-wave PAW program VASP 6.6.1. The cell has 120 sites, on a lattice from r²SCAN in our DFT code, with one mean-value k-point, a cutoff of 410 eV and the PAW files F, La, O and Zr_sv. The start is the lowest state of this charge in an earlier search of many sites, shapes and spins, in r²SCAN and HSE06. Its relaxation is in the meta-GGA r²SCAN, as a closed shell. That state's bonds, charges and core levels are used to choose at most three atoms, within 5.5 Å of the defect. On that structure, r²SCAN, the screened hybrid HSE06 and the GGA PBEsol give each one's binding energy as the difference of two total energies (ΔSCF), without and with a whole core hole. Its electron leaves the cell, the valence electrons relax, and the atoms and the other core electrons are held. The hole has no spin, and there is no spin–orbit coupling. Such an energy holds a constant of the PAW file, so only its shift is given, from a reference in the same supercell. Our own code aligns each cell with the perfect one by its far atoms' core levels, and takes out the potential of a charged defect's images, as Kumagai and Oba's point charges (Phys. Rev. B 89, 195205) in the crystal's calculated static permittivity. Bader charges are from critic2, with the smooth valence density summed in the whole density's basins, so they can differ from all-electron ones. The warm-ups start from neutral atoms' density, which in a charged cell draws a harmless warning from VASP's mixer (BRMIX).", "definitions": "A positive shift is to a higher binding energy. It's that between two peaks of one sample, with one Fermi level, in the limit of few defects. A defect that moves the Fermi level also moves all the peaks together, which isn't counted. A charged defect's own potential is counted, with no screening by free carriers or by a nearby defect of the other sign. The initial-state part is from the Kohn–Sham core level in the ground state, and the screening part is the rest, which is negative where the electrons screen the hole better than at the reference. The final state is the one that an SCF with a closed shell reached, and there are no satellites, widths or intensities. Few atoms lie beside a dilute defect, so a shift doesn't show that its peak could be seen. A small v is a vacancy.", "lab_check": "This method missed its lab check, whose mark was a mean miss of 25%. On 36 shifts of a host's atom with one or two known bonds changed, r²SCAN's mean miss was 0.63 eV, or 56% of the measured shifts' mean size (59% in HSE06 and 52% in PBEsol). Of the 34 that were measured at 0.3 eV or more, it gave 33 the right sign and 1 almost no shift, but it gave the smaller shift of Si–H in silicon the wrong sign. All are lines of O, C, Si, Ge or As, so no metal's line was checked, and none was measured at a lone defect in a bulk crystal. They are of the same bond at a surface, at an interface or in a film, where its strain, screening and charge differ. Our shift was too large in 13 of the 14 where our defect was charged (mostly O–H), and too small in 15 of the 22 where it was neutral. On 6 shifts between two forms of a guest, mostly in heavily doped or implanted samples, r²SCAN's mean miss was 2.55 eV (89%), with every sign right. Most of that miss is from two shifts in SiO₂ between forms of opposite charge, which it made about 2.5 times too large.", "known_error": "In our tests in r²SCAN, a cell about twice as large moved 35 shifts at 16 charged defects by a mean 0.02 eV (1.5% of their mean size) and at most 0.08, and 12 shifts at 6 neutral ones by a mean 0.04 eV (6%) and at most 0.15, at a deep defect in silicon. A cutoff of 600 eV with harder PAW files for the light elements moved 20 shifts by a mean 0.01 eV (0.7%). Like atoms' core levels in the perfect cells differ by up to 0.04 eV, and mostly by under 0.01, so a shift of under 0.1 eV means little. Searching 61 defects again, with three times the random moves, found a lower state at 7 of their 183 stable charges (4%).", "notes": ["A list of an atom's neighbours stops at twelve or fourteen, and may skip mere contacts, so more atoms can lie within its range of lengths."], "lines": [{"line": "F 1s", "atom": "F1", "which": "the defect's own F", "neighbours_in_r²SCAN": "5 La at 2.62 to 2.91 Å, 6 O at 2.95 to 3.20 Å and 1 Zr at 3.34 Å", "Bader_charge_in_r²SCAN_e": -0.86, "against": "the line of F_O(+1) in the same crystal", "shift_eV": {"r²SCAN": -0.43, "HSE06": -0.46, "PBEsol": -0.4}, "agreement_between_methods": "The three methods agree on the sign. They span 0.06 eV, or 14% of their mean size.", "parts_in_r²SCAN_eV": {"initial_state": -0.36, "screening": -0.07}, "alignment_and_images_included_in_r²SCAN_eV": -0.16, "reference_sites_in_r²SCAN": [{"neighbours": "6 La at 2.81 to 2.82 Å and 6 O at 3.08 Å", "Bader_charge_e": -0.86}]}, {"line": "Zr 3d", "atom": "Zr2", "which": "the defect's own Zr", "neighbours_in_r²SCAN": "5 O at 2.06 to 2.25 Å", "Bader_charge_in_r²SCAN_e": 2.0, "against": "the line of Zr_La(+1) in the same crystal", "shift_eV": {"r²SCAN": -1.77, "HSE06": -2.1, "PBEsol": -1.45}, "agreement_between_methods": "The three methods agree on the sign. They span 0.65 eV, or 37% of their mean size.", "parts_in_r²SCAN_eV": {"initial_state": -0.95, "screening": -0.82}, "alignment_and_images_included_in_r²SCAN_eV": -0.07, "reference_sites_in_r²SCAN": [{"neighbours": "6 O at 2.06 to 2.24 Å", "Bader_charge_e": 2.58}]}, {"line": "O 1s", "atom": "O5", "which": "the O whose bonds the defect changes most, or one of several such, which is on or near a site of its own, 2.1 Å from the nearest part of the defect", "neighbours_in_r²SCAN": "1 Zr at 2.13 Å and 4 La at 2.72 to 2.77 Å", "Bader_charge_in_r²SCAN_e": -1.43, "against": "the line of O on the same kind of site in the perfect crystal", "shift_eV": {"r²SCAN": 0.45, "HSE06": 0.42, "PBEsol": 0.45}, "shift_from_the_mean_line_of_all_its_sites_eV": {"r²SCAN": 0.18, "HSE06": 0.16, "PBEsol": 0.19}, "agreement_between_methods": "The three methods agree on the sign. They span 0.03 eV, or 7% of their mean size.", "parts_in_r²SCAN_eV": {"initial_state": 0.4, "screening": 0.05}, "alignment_and_images_included_in_r²SCAN_eV": -0.03, "reference_sites_in_r²SCAN": [{"is_this_atom's": true, "share": 0.33, "neighbours": "6 La at 2.73 Å", "Bader_charge_e": -1.44, "shift_from_the_mean_eV": -0.26}, {"share": 0.67, "neighbours": "4 La at 2.37 to 2.45 Å", "Bader_charge_e": -1.36, "shift_from_the_mean_eV": 0.13}]}], "structure_in_r²SCAN": {"shape": "One F lies on a 6-fold site of O, with 5 La at 2.62 to 2.91 Å, 6 O at 2.95 to 3.20 Å and 1 Zr at 3.34 Å. One Zr lies 0.52 Å from a 7-fold site of La, with 5 O at 2.06 to 2.25 Å. Those two atoms are 3.34 Å apart. The site of O that holds F is of kind 1 of 2, which has 6 La at 2.73 Å in the perfect crystal.", "largest_force_eV_per_Å": 0.03, "nearest_and_most_shifted_atoms": {"columns": "atom, x, y and z (Å from the defect's middle), Bader charge (e), and initial-state shift (eV; F 1s, La 3d, O 1s and Zr 3d) from its own site in the perfect crystal, or for one of the defect's own atoms from its reference", "rows": ["F1 1.222 -0.563 0.994 -0.86 -0.36", "Zr2 -1.222 0.563 -0.993 +2.00 -0.95", "O3 -2.694 1.983 -1.261 -1.38 +0.31", "O4 -0.685 -1.412 -1.268 -1.38 +0.33", "O5 -2.426 -0.173 0.598 -1.43 +0.40", "O6 -0.868 0.789 -3.139 -1.38 +0.13", "O7 0.753 1.627 -1.121 -1.39 +0.10", "La8 3.116 -1.611 2.466 +2.09 -0.03", "La9 2.969 0.735 -0.622 +2.09 +0.19", "La10 -0.912 -1.540 2.392 +2.10 +0.14", "La11 1.103 -2.787 -0.655 +2.09 -0.07", "La12 1.047 1.953 2.438 +2.09 +0.05", "O13 1.060 -2.645 3.075 -1.36 +0.03", "O14 2.963 0.679 3.068 -1.37 -0.01", "O15 3.012 -1.538 -1.249 -1.37 +0.05", "O16 -0.845 0.724 3.062 -1.37 +0.01", "O17 -0.889 3.253 1.065 -1.42 -0.14", "La18 1.064 1.823 -3.743 +2.07 -0.16", "La19 -2.883 4.217 -0.611 +2.08 -0.13"]}, "references": {"F_O(+1)": "One F lies on a 6-fold site of O, with 6 La at 2.81 to 2.82 Å and 6 O at 3.08 Å. The site of O that holds F is of kind 1 of 2, which has 6 La at 2.73 Å in the perfect crystal.", "Zr_La(+1)": "One Zr lies on a 7-fold site of La, with 6 O at 2.06 to 2.24 Å."}, "primitive_cell_Å": ["3.9352 0.0000 0.0000", "-1.9676 3.4080 0.0000", "0.0000 0.0000 6.1270"], "supercell_matrix": [[2, 4, 0], [2, -2, 0], [-1, -2, -2]], "nearest_image_Å": 13.6}, "run_times": ["r²SCAN relaxation in VASP, with core levels and a triplet's single point, 3 runs (120 atoms): 2,659 to 4,998 s each on 16 vCPUs (AMD EPYC).", "r²SCAN relaxation of the perfect cell in VASP, with core levels (120 atoms): 1,021 s on 16 vCPUs (AMD EPYC).", "r²SCAN single point in VASP, and its Bader charges in critic2, 4 runs (120 atoms): 481 to 2,693 s each on 16 vCPUs (AMD EPYC).", "r²SCAN single points without a core hole and with each, in VASP, from a semilocal warm-up, 4 runs (120 atoms): 2,306 to 3,335 s each on 16 vCPUs (AMD EPYC, Intel Xeon).", "HSE06 single point without a core hole, in VASP, from a semilocal warm-up, 4 runs (120 atoms): 1,098 to 1,659 s each on 16 vCPUs (AMD EPYC, Intel Xeon).", "HSE06 single point with a core hole, in VASP, from a semilocal warm-up, 7 runs (120 atoms): 1,027 to 2,037 s each on 16 vCPUs (AMD EPYC, Intel Xeon).", "PBEsol single points without a core hole and with each, in VASP, from a semilocal warm-up, 4 runs (120 atoms): 351 to 1,007 s each on 16 vCPUs (AMD EPYC).", "PBEsol single point without a core hole, in VASP, from a semilocal warm-up (120 atoms): 292 s on 16 vCPUs (AMD EPYC)."]}